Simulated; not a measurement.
{"formula": "Cr2Mn2Fe2GeSi", "space_group": "P-4m2", "property": "relaxed structure and formation energy", "method": {"name": "r²SCAN", "program": "dft", "known_error": "On magnetic metals in our tests, it missed measured formation enthalpies by 0.08 eV per atom and volumes by 2% on average. Its competing phases and elements may have used any of our builds. Put on one zero, their energies agreed within 0.13 meV per atom in nine of ten, but about one magnetic run in fifty ended in another state."}, "notes": ["A learned potential took the relaxation's first steps, and DFT finished it. No distortion of lower symmetry was looked for, except any that an order of spins or orbitals brings, so the crystal may be unstable against one.", "The hull is built from a list of measured and predicted phases of these elements, in the same method. Most of those were relaxed by a learned potential and then loosely by DFT, which in a few left the potential's cell as it was.", "In our tests the cohesive energies of 22 transition metals missed by 0.4 eV per atom on average, and a compound carries its elements' errors in proportion.", "The states at the Fermi level are averaged over about 0.1 eV.", "A label such as Cr1 counts that element's sites, in the structure's order.", "Our list of phases has no other structure of this formula, so none was compared.", "r²SCAN puts the magnetic metals Cr, Fe and Co too low in energy beside many of their compounds, so one that has been made can seem unstable, most of all where that element is among its competing phases. In our tests, the formation energies of CoSb, Co₂P, Zr₂Co, HfCo₂, FeGe, FeSi and Cr₃Si lay about 0.1 to 0.2 eV per atom above measured ones, but those of Pt's alloys with Cr or Fe (CrPt₃, FePt, FePt₃ and Fe₃Pt) lay about as far below.", "r²SCAN can give a metal moments that are too large, or that the real one lacks, and can choose the wrong order."], "caution": "Some of these results are doubtful; see the notes after them.", "structure": {"cell": {"a": 3.733, "c": 7.456}, "sites": [["Cr", "1a", 0, 0, 0], ["Cr", "1c", 0.5, 0.5, 0.5], ["Mn", "2g", 0, 0.5, 0.2562], ["Fe", "2g", 0, 0.5, 0.7408], ["Ge", "1b", 0.5, 0.5, 0], ["Si", "1d", 0, 0, 0.5]], "relaxed_in": "r²SCAN", "before_relaxation": {"source": "a calculated one from the Open Quantum Materials Database", "space_group": "P-4m2", "cell": {"a": 3.984, "c": 5.639}, "sites": [["Cr", "1a", 0, 0, 0], ["Cr", "1c", 0.5, 0.5, 0.5], ["Mn", "2g", 0, 0.5, 0.2547], ["Fe", "2g", 0, 0.5, 0.7454], ["Ge", "1b", 0.5, 0.5, 0], ["Si", "1d", 0, 0, 0.5]]}}, "values": {"formation_energy_eV_per_atom": -0.079, "energy_above_hull_meV_per_atom": 112, "cohesive_energy_eV_per_atom": 3.99, "band_gap_eV": 0.0, "states_at_fermi_level_per_eV_per_atom": 0.68, "unenhanced_sommerfeld_coefficient_mJ_per_K2_per_mol_of_atoms": 1.6, "density_g_per_cm3": 6.81, "volume_Å3_per_atom": 12.99, "magnetic_order": "ferrimagnetic", "kind_of_order_is_decided_in_this_method": true, "net_moment_μB_per_formula_unit": 5.38, "dimensions_of_bonding": 3, "is_polar": false, "nearest_neighbours_Å": {"Cr–Fe": 2.59, "Fe–Si": 2.59, "Cr–Mn": 2.61, "Cr–Ge": 2.64}, "neighbours": {"Cr1": "4 Ge at 2.64 Å, 4 Mn at 2.67 Å and 4 Fe at 2.69 Å [cuboctahedron]", "Cr2": "4 Fe at 2.59 Å, 4 Mn at 2.61 Å and 4 Si at 2.64 Å [cuboctahedron]", "Mn": "4 Cr (2 at 2.61 and 2 at 2.67 Å), 2 Si at 2.61 Å, 4 Fe at 2.64 Å and 2 Ge at 2.67 Å [cuboctahedron]", "Fe": "4 Cr (2 at 2.59 and 2 at 2.69 Å), 2 Si at 2.59 Å, 4 Mn at 2.64 Å and 2 Ge at 2.69 Å [cuboctahedron]", "Ge": "4 Cr at 2.64 Å, 4 Mn at 2.67 Å and 4 Fe at 2.69 Å [cuboctahedron]", "Si": "4 Fe at 2.59 Å, 4 Mn at 2.61 Å and 4 Cr at 2.64 Å [cuboctahedron]"}, "shortest_distances_of_other_pairs_Å": {"Cr–Cr": 3.73, "Mn–Mn": 3.73, "Fe–Fe": 3.73, "Ge–Ge": 3.73, "Si–Si": 3.73}, "lowest_mixture_of_other_formulas": [{"formula": "MnFeGe", "space_group": "Pnma", "share_of_atoms": 0.375, "formation_energy_eV_per_atom": -0.157, "structure_is_by_analogy": true}, {"formula": "MnFeSi", "space_group": "Pnma", "share_of_atoms": 0.375, "formation_energy_eV_per_atom": -0.352, "structure_is_by_analogy": true}, {"formula": "Cr", "share_of_atoms": 0.25}], "energy_above_that_mixture_meV_per_atom": 112}, "notes_on_the_results": {"notes": ["The crystal's relaxation moved far from the starting structure.", "The formation energy is relative to antiferromagnetic bcc Cr, antiferromagnetic δ-Mn (lower in r²SCAN than its usual form), ferromagnetic bcc Fe, diamond Ge and diamond Si."]}, "run_times": {"relaxation_and_ground_state": ["The learned potential PET-OMat, first guess at the structure, which DFT may not use (8 atoms): 10 s on 4 vCPUs (AMD EPYC).", "r²SCAN single point, 3 runs (8 atoms, spin-polarised): from 2.4 min (96 k-points) to 5.3 min (432 k-points, light settings) on 4 vCPUs (AMD EPYC), summing to 12 min.", "r²SCAN relaxation, 10 runs (spin-polarised): from 9 s (8 atoms, 392 k-points, 2 steps) to 2.6 min (16 atoms, 200 k-points, 19 steps) on 16 vCPUs, summing to 7.9 min.", "r²SCAN single point, 40 runs (8 atoms): from 10 s (490 k-points, light settings) to 69 s (490 k-points, spin-polarised, light settings) on 4 vCPUs, summing to 20 min.", "r²SCAN single point, 4 runs (16 atoms, spin-polarised, light settings): from 20 s (250 k-points) to 38 s (245 k-points) on 16 vCPUs (AMD EPYC), summing to 1.7 min.", "r²SCAN single point with band energies (8 atoms, 968 k-points, bands at 205 k-points, spin-polarised): 22 s on 16 vCPUs (AMD EPYC).", "Together these used 4.9 vCPU-hours."]}}